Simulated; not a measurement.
{"material": "amorphous C₅₃H₄₀Si₇ at 1.927 g/cm³", "nominal_atomic_percent": {"C": 53.0, "H": 40.0, "Si": 7.0}, "how_its_cells_were_made": "Learned potentials (NEPs) cooled 6 melts of about 140 atoms (starting temperature 3900 to 4000 K) at 8.7 to 35 K/ps, at the stated density. Of several coolings of each, the amorphous one of lowest energy was annealed by the learned potential PET-MAD. The amorphous ones were 6 from NEP89. VASP, in r²SCAN+rVV10 without spin, then relaxed each glass's atoms at 0 K. Springs hindered gas molecules from forming while it was hot. The density is an input. So fast a quench leaves far more dangling bonds than a real film has, and the composition may really crystallise or unmix.", "remarks": ["Some of these results are doubtful; see the notes after them."], "cell": "Number 1 of 6. One cell's values scatter about the glass's.", "atoms_in_the_cell": {"C": 74, "H": 56, "Si": 10}, "structure": {"method": "A learned potential's quench, last relaxed in r²SCAN+rVV10 by our DFT code.", "cubic_cell_side_angstrom": 10.185, "positions_angstrom": {"C": [[0.35, 9.44, 6.0], [9.38, 5.59, 6.54], [9.51, 1.05, 0.39], [3.86, 0.7, 0.54], [7.7, 7.46, 9.94], [5.62, 9.85, 7.19], [1.25, 1.82, 3.02], [8.01, 5.32, 6.25], [4.31, 9.11, 3.94], [10.14, 6.35, 5.7], [8.68, 6.66, 0.5], [7.68, 0.75, 8.82], [10.07, 7.71, 2.37], [2.21, 9.89, 9.1], [7.06, 5.33, 9.13], [7.27, 9.58, 8.95], [4.58, 4.92, 2.52], [3.79, 2.19, 6.66], [0.93, 8.07, 0.08], [6.82, 5.74, 2.16], [10.0, 0.48, 5.77], [5.88, 5.07, 3.09], [7.02, 1.96, 3.8], [0.82, 1.35, 7.82], [5.41, 4.43, 6.89], [1.11, 9.21, 7.1], [7.39, 9.28, 3.51], [8.27, 6.28, 4.1], [4.46, 8.46, 0.67], [2.82, 0.79, 9.79], [0.26, 7.39, 3.67], [6.17, 4.94, 4.5], [8.61, 1.16, 9.66], [3.38, 9.86, 4.83], [3.46, 7.79, 10.02], [1.35, 0.05, 8.03], [8.01, 6.39, 2.75], [7.85, 2.02, 4.88], [5.29, 4.33, 5.41], [0.01, 1.54, 6.65], [4.95, 7.91, 4.62], [7.71, 8.84, 10.01], [2.68, 1.59, 3.32], [4.64, 9.79, 0.91], [1.64, 7.3, 4.28], [0.41, 3.65, 8.79], [7.44, 5.56, 5.0], [2.7, 0.77, 4.56], [0.5, 0.86, 2.46], [8.6, 2.6, 2.02], [0.13, 3.88, 0.91], [9.81, 2.82, 6.15], [5.54, 2.71, 9.54], [0.72, 4.64, 9.95], [2.55, 6.48, 3.36], [8.92, 7.02, 1.91], [9.0, 3.7, 1.16], [3.44, 4.2, 2.84], [1.43, 6.65, 5.71], [2.24, 2.09, 9.61], [9.54, 6.74, 4.49], [7.83, 8.73, 6.78], [3.57, 2.84, 3.49], [2.19, 8.42, 9.49], [6.68, 8.91, 7.75], [1.09, 9.83, 1.83], [2.17, 5.06, 2.89], [6.12, 7.51, 8.03], [8.93, 2.92, 5.09], [0.7, 8.56, 1.52], [1.2, 2.37, 8.75], [9.33, 1.24, 1.89], [7.35, 2.61, 2.58], [6.92, 6.73, 9.03]], "H": [[8.61, 0.5, 2.22], [7.31, 1.38, 8.02], [8.18, 9.69, 6.44], [6.97, 8.29, 3.39], [5.51, 10.04, 1.51], [6.6, 3.25, 2.15], [5.81, 8.17, 5.21], [0.01, 6.74, 8.31], [7.11, 9.87, 2.65], [2.09, 8.29, 4.36], [4.12, 1.63, 1.01], [1.9, 10.16, 1.2], [8.66, 8.22, 7.27], [4.25, 7.41, 5.29], [2.02, 1.14, 5.32], [5.46, 1.65, 9.76], [0.82, 3.2, 1.39], [6.05, 1.51, 3.94], [6.1, 0.53, 6.73], [2.75, 7.1, 2.48], [4.38, 5.74, 1.82], [0.77, 2.74, 3.32], [5.08, 9.78, 3.56], [9.56, 3.32, 8.93], [6.59, 2.96, 9.5], [6.15, 6.98, 7.07], [9.54, 0.67, 4.82], [1.67, 5.14, 1.92], [0.18, 8.69, 5.25], [2.89, 1.67, 6.96], [3.21, 9.43, 5.81], [7.7, 3.13, 7.73], [4.95, 0.02, 7.98], [5.28, 7.18, 3.88], [2.56, 2.84, 0.14], [4.48, 1.44, 6.26], [1.81, 4.7, 10.07], [3.5, 6.39, 3.88], [4.58, 2.51, 3.27], [0.33, 0.8, 0.07], [6.26, 6.49, 1.57], [7.54, 8.13, 5.91], [8.47, 9.21, 3.59], [8.96, 3.79, 4.45], [3.09, 0.99, 2.5], [3.21, 6.81, 0.27], [8.26, 9.31, 0.63], [0.13, 8.62, 9.73], [7.59, 1.42, 5.75], [5.07, 3.28, 0.16], [7.0, 9.74, 4.4], [5.23, 7.8, 1.05], [3.77, 8.79, 3.05], [1.43, 4.6, 3.55], [5.02, 9.38, 6.43], [3.57, 4.15, 8.7]], "Si": [[0.11, 6.44, 9.76], [7.09, 4.47, 7.56], [3.9, 5.33, 7.66], [7.79, 5.02, 0.6], [0.32, 4.25, 7.06], [2.25, 4.99, 6.13], [4.66, 3.09, 7.96], [2.05, 7.7, 7.39], [4.23, 7.44, 8.33], [3.71, 3.45, 5.22]]}}, "density": {"method": "It's an input.", "g_per_cm3": 1.93}, "pressure": {"method": "The static pressure at that density, in r²SCAN+rVV10 by our DFT code.", "known_error": "It was within 1.5 GPa of VASP's in 19 films. It depends on the quench, and isn't a prediction of a deposited film's stress.", "gpa": 7.3}, "thermal_conductivity": {"method": "Calculated by the harmonic theory of Allen and Feldman, in r²SCAN+rVV10 without spin, by our plane-wave PAW DFT code. That relaxed the cell's atoms again at its volume, to 0.003 eV/Å, and found its force constants by perturbation theory, at 500 eV and the k-point (¼, ¼, ¼). They were interpolated to 4×4×4 wavevectors. The long-ranged forces of the Born charges are left out in this cell, where the filled and empty levels at that k-point, which may be a defect's, lie within 0.5 eV, and the levels there are smeared by 0.05 eV. A mode's diffusivity sums its couplings to the others by the heat flux, and we gave that sum's delta function a Gaussian's standard deviation of 2.2 meV, which is four spacings of the lower half of the modes. The modes have Bose–Einstein statistics, and the structure is frozen at every temperature. Anharmonicity, the long free paths of sound waves, any electrons' heat and a film's interfaces are left out.", "known_error": "It failed its check, and can read far too low. For 17 films of silicon nitride, silicon and carbon at room temperature, it gave a median 0.7 of the measured value, and 0.4 to 1.0 for eight in ten. It told them apart no better than one constant does. Hydrogenated silicon came out at a third of the measured value, and a bulk diamond-like carbon at under a tenth. Three carbon films read 0.8 to 1.5 at room temperature, and 0.4 to 0.9 at 100 K.", "at_300_k_w_per_m_k": 0.808, "along_x_y_and_z_at_300_k_w_per_m_k": [0.828, 0.837, 0.76], "by_temperature_w_per_m_k": {"100 K": 0.34, "150 K": 0.505, "200 K": 0.633, "250 K": 0.732, "300 K": 0.808, "400 K": 0.915, "500 K": 0.983, "600 K": 1.03}}, "notes_on_the_results": {"remarks": ["The cells together hold free molecules, which a real film might lose: 2 C2H6, 2 CH4."]}, "run_times": ["r²SCAN+rVV10 relaxation, perturbation theory and Allen–Feldman sums in our DFT code (140 atoms): 656 s on 16 vCPUs (AMD EPYC)."]}